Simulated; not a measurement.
{"formula": "C7H3Br2N", "space_group": "C2/m", "property": "electric field gradients and quadrupole couplings", "method": {"name": "r²SCAN+rVV10", "program": "dft", "known_error": "In our tests on 74 crystals, 83 quadrupole couplings of various elements lay typically 10% from the measured ones, and within 25% four times in five, though small ones can be far off."}, "notes": ["The gradients are for atoms at rest. Vzz is the tensor's principal value of largest size. A coupling is the size of eQVzz/h, for the isotope's tabulated quadrupole moment Q (Stone, IAEA, INDC(NDS)-0833, 2021). A site's number counts its element's sites in the structure's order.", "Our tests had no ²H, and no ¹⁴N in a molecule. Where water or a CH₃, NH₃ or NH₄ group turns, a measured coupling is an average, and can be far smaller.", "The remaining notes are on the crystal's structure and ground state.", "In a crystal of molecules, the gap in r²SCAN+rVV10 was typically 35 to 45% narrower than by G₀W₀ in our tests."], "values": {"sites": {"C1": {"Vzz_1e21_V_per_m2": 3.6, "asymmetry": 0.09}, "C2": {"Vzz_1e21_V_per_m2": -1.11, "asymmetry": 0.58}, "C3": {"Vzz_1e21_V_per_m2": -3.38, "asymmetry": 0.06}, "C4": {"Vzz_1e21_V_per_m2": -3.39, "asymmetry": 0.06}, "C5": {"Vzz_1e21_V_per_m2": -1.13, "asymmetry": 0.54}, "C6": {"Vzz_1e21_V_per_m2": 3.52, "asymmetry": 0.04}, "C7": {"Vzz_1e21_V_per_m2": 2.73, "asymmetry": 0.35}, "C8": {"Vzz_1e21_V_per_m2": -3.1, "asymmetry": 0.52}, "C9": {"Vzz_1e21_V_per_m2": 2.75, "asymmetry": 0.34}, "C10": {"Vzz_1e21_V_per_m2": -3.1, "asymmetry": 0.48}, "H1": {"Vzz_1e21_V_per_m2": 2.86, "asymmetry": 0.04, "isotope": "2H", "quadrupole_coupling_size_MHz": 0.197, "highest_NQR_line_MHz": 0.15}, "H2": {"Vzz_1e21_V_per_m2": 2.85, "asymmetry": 0.04, "isotope": "2H", "quadrupole_coupling_size_MHz": 0.197, "highest_NQR_line_MHz": 0.15}, "H3": {"Vzz_1e21_V_per_m2": 2.84, "asymmetry": 0.06, "isotope": "2H", "quadrupole_coupling_size_MHz": 0.197, "highest_NQR_line_MHz": 0.15}, "H4": {"Vzz_1e21_V_per_m2": 2.84, "asymmetry": 0.07, "isotope": "2H", "quadrupole_coupling_size_MHz": 0.196, "highest_NQR_line_MHz": 0.15}, "N1": {"Vzz_1e21_V_per_m2": -8.21, "asymmetry": 0.08, "isotope": "14N", "quadrupole_coupling_size_MHz": 4.06, "highest_NQR_line_MHz": 3.13}, "N2": {"Vzz_1e21_V_per_m2": -8.23, "asymmetry": 0.09, "isotope": "14N", "quadrupole_coupling_size_MHz": 4.07, "highest_NQR_line_MHz": 3.15}, "Br1": {"Vzz_1e21_V_per_m2": 76.6, "asymmetry": 0.07, "Vzz_axis": "towards a neighbouring C", "isotope": "79Br", "quadrupole_coupling_size_MHz": 571, "highest_NQR_line_MHz": 286}, "Br2": {"Vzz_1e21_V_per_m2": 76.8, "asymmetry": 0.08, "Vzz_axis": "towards a neighbouring C", "isotope": "79Br", "quadrupole_coupling_size_MHz": 573, "highest_NQR_line_MHz": 287}}}, "structure": {"cell": {"a": 18.125, "b": 21.079, "c": 3.878, "beta": 101.48}, "sites": [["C", "4g", 0, 0.1122, 0], ["C", "4g", 0, 0.2447, 0], ["C", "4g", 0, 0.312, 0], ["C", "4i", 0.183, 0, 0.5837], ["C", "4i", 0.254, 0, 0.4824], ["C", "4i", 0.3938, 0, 0.2843], ["C", "8j", 0.0604, 0.1446, 0.9115], ["C", "8j", 0.06, 0.2103, 0.9124], ["C", "8j", 0.1402, 0.4425, 0.6656], ["C", "8j", 0.2095, 0.4429, 0.5672], ["H", "4g", 0, 0.0608, 0], ["H", "4i", 0.4478, 0, 0.2043], ["H", "8j", 0.1068, 0.1188, 0.8405], ["H", "8j", 0.1127, 0.3981, 0.7024], ["N", "4g", 0, 0.367, 0], ["N", "4i", 0.1253, 0, 0.669], ["Br", "8j", 0.1413, 0.256, 0.7959], ["Br", "8j", 0.2434, 0.1339, 0.514]], "relaxed_in": "r²SCAN+rVV10", "starting_structure": "a measured one from the Crystallography Open Database"}, "ground_state": {"method": "r²SCAN+rVV10", "program": "dft", "energy_above_hull_meV_per_atom": 361, "magnetic_order": "none"}, "notes_on_the_results": {"notes": ["By Löwdin's projections, Br1's p orbital along the axis of Vzz holds 1.18 electrons, and the two across it 1.93 each on average; Br2's p orbital along the axis of Vzz holds 1.18 electrons, and the two across it 1.93 each on average. These counts move charge from anions to cations, so they compare only between sites with like neighbours, and to about 0.03 electron. In our tests such counts followed large changes of a gradient, but not always those of about 10%."]}, "run_times": {"this_property": ["r²SCAN+rVV10 single point with electric field gradients (52 atoms, 60 k-points): 26 s on 16 vCPUs (Intel Xeon).", "r²SCAN+rVV10 single point (52 atoms, 60 k-points): 29 s on 16 vCPUs (AMD EPYC).", "Together these used 15 vCPU-minutes."]}}